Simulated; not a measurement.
{"formula": "Cr5Ge3", "space_group": "I4/mcm", "property": "relaxed structure and ground state", "method": {"name": "PBE", "program": "dft", "in_general": "The crystal is relaxed with density functional theory in a plane-wave PAW code, using PBE, a GGA functional, with spin. DFT starts from a learned potential's guess (PET-MAD or PET-OMat) where that lies near the starting structure, and from the starting structure too where the guess goes far. A few collinear magnetic orders are tried wherever a moment survives, and the relaxation keeps the starting symmetry unless such an order lowers it. All this is at 0 K, for perfectly ordered crystals, without zero-point energy, spin–orbit coupling, a Hubbard U or long-range dispersion forces."}, "structure": {"cell": {"a": 9.366, "c": 4.747}, "sites": [["Cr", "4b", 0, 0.5, 0.25], ["Cr", "16k", 0.0782, 0.2333, 0], ["Ge", "4a", 0, 0, 0.25], ["Ge", "8h", 0.1658, 0.6658, 0]], "relaxed_in": "PBE", "starting_structure": "a calculated one from the Materials Project", "before_relaxation": {"space_group": "I4/mcm", "cell": {"a": 9.321, "c": 4.717}, "sites": [["Cr", "4b", 0, 0.5, 0.25], ["Cr", "16k", 0.0782, 0.2351, 0], ["Ge", "4a", 0, 0, 0.25], ["Ge", "8h", 0.1666, 0.6666, 0]]}}, "values": {"volume_Å3_per_atom": 13.01, "density_g_per_cm3": 7.62, "formation_energy_eV_per_atom": 0.019, "band_gap_eV": 0.0, "magnetic_order": "antiferromagnetic", "net_spin_moment_μB_per_formula_unit": 0.0, "largest_atomic_spin_moment_μB": 1.3}, "notes_on_the_results": {"notes": ["Relaxed Cr₅Ge₃: space group I4/mcm, 16 atoms in the primitive cell, 13.01 Å³ per atom, 7.62 g/cm³", "Neighbours: Cr1 has 10 Cr (2 at 2.37 and 8 at 2.86 Å) and 4 Ge at 2.50 Å. Cr2 has 6 Ge at 2.47 to 2.68 Å and 5 Cr (1 at 2.50, 2 at 2.79 and 2 at 2.86 Å). Ge1 has 2 Ge at 2.37 Å and 8 Cr at 2.59 Å. Ge2 has 10 Cr at 2.47 to 2.68 Å.", "Formation energy: 0.019 eV per atom, from antiferromagnetic bcc Cr (space group Im-3m) and Ge (space group Fd-3m).", "Magnetism: antiferromagnetic, with no net moment. Spins are opposed in all of the Cr2–Cr2 pairs at 2.50 Å and in all at 2.79 Å. The moments within atomic spheres, whose radii are about 0.4 of each atom's shortest bond and so grow with it, are Cr2 ±1.30 μB.", "This is the lowest state found from 81 collinear starts. On the structure relaxed from parallel spins, rougher runs with fewer k-points give the states these energies in meV per magnetic atom, by the share of pairs that are opposed: this order (all of Cr2–Cr2 at 2.45 Å, all at 2.77 Å and all at 3.13 Å), −8.7; half of Cr2–Cr2 at 2.45 Å, all at 2.77 Å and half at 3.13 Å (0.3 to 1.2 μB on only 4/5 of the Cr), −5.7; all of Cr2–Cr2 at 2.45 Å, half at 2.77 Å and none at 3.13 Å (0.5 to 1.0 μB on only 4/5 of the Cr), −5.6; all of Cr1–Cr1 at 2.35 Å, none of Cr2–Cr2 at 2.45 Å, all at 2.77 Å and none at 3.13 Å (0.2 to 0.6 μB on Cr), −4.1; no moments, 0. With each relaxed and with the full k-points, this state lies 14.4 meV per magnetic atom below the state without moments. The list leaves out further states, from −5.6 up. The atoms that count as magnetic here are 4/5 of the Cr.", "Band gap (PBE): none, so it is a metal. The density of states at the Fermi level, averaged over about 0.1 eV, is 0.93 per eV per atom."]}, "run_times": {"this_calculation": ["PBE single point, 24 runs: from 8 s (16 atoms, 45 k-points, spin-polarised) to 2.5 min (16 atoms, 160 k-points, spin-polarised, light settings) on 4 vCPUs, summing to 19 min.", "PBE single point, 5 runs (spin-polarised): from 13 s (16 atoms, 648 k-points) to 48 s (16 atoms, 160 k-points, light settings) on 16 vCPUs, summing to 2.3 min.", "PBE relaxation, 8 runs (16 atoms, spin-polarised): from 13 s (160 k-points, 7 steps) to 68 s (160 k-points, 8 steps) on 16 vCPUs, summing to 3.5 min.", "PBE single point, 48 runs (16 atoms, 160 k-points, spin-polarised, light settings): 28 s to 14 min each on 16 vCPUs, summing to 3.4 h.", "PBE single point, 10 runs (16 atoms, 160 k-points, spin-polarised, light settings): 1.9 to 6.3 min each on 4 vCPUs, summing to 33 min.", "PBE single point with band energies (16 atoms, 648 k-points, bands at 166 k-points, spin-polarised): 37 s on 16 vCPUs (Intel Xeon).", "Together these used 60 vCPU-hours."]}}